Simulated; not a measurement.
{"formula": "Y2O3", "space_group": "R-3c", "property": "band gap", "method": {"name": "HSE06, without phonons or spin–orbit coupling, but for the values that name the coupling", "program": "dft"}, "notes": ["HSE06's band edges were sought on its k-mesh, at points where the ground state's bands lie at or near their edges, and where its own levels pointed to a narrower gap. So a place that symmetry doesn't fix is usually taken from those bands, and is only rough.", "Coordinates of k are in the reciprocal axes of the conventional cell."], "caution": "The crystal's structure or ground state is in some doubt; see the notes after the results.", "values": {"band_gap_eV": 6.05, "gap_type": "indirect", "valence_top_at": "near k = (0, 0.5, 0.57)", "conduction_bottom_at": "Γ", "least_direct_gap_eV": 6.16, "least_direct_gap_at": "Γ", "band_gap_with_spin_orbit_eV": 6.04}, "measured": ["Measured on Y2O3 (cubic, Ia-3): band gap 5.6 eV.", "Measured on Y2O3 (Ia-3): band gap 5.6 eV (approximate value).", "Measured on Y2O3 (Ia-3): band gap 5.6 eV (approximate)."], "structure": {"cell": {"a": 5.784, "c": 15.079}, "sites": [["Y", "12c", 0, 0, 0.1417], ["O", "18e", 0.2926, 0, 0.25]], "relaxed_in": "r²SCAN", "starting_structure": "a calculated one from the Open Quantum Materials Database"}, "ground_state": {"method": "r²SCAN", "program": "dft", "energy_above_hull_meV_per_atom": 50, "band_gap_eV": 5.06, "magnetic_order": "none"}, "notes_on_the_results": {"notes": ["The gap with spin–orbit coupling is HSE06's, less the 0.01 eV that the coupling takes from the gap in r²SCAN on this structure.", "The remaining notes are on the crystal's structure and ground state.", "The crystal lies 50 meV per atom above another structure of this formula, a measured one (COD 1513300) in space group Ia-3."], "on_the_method": {"known_error": "In our tests on 19 crystals other than halides to which it gave over 6 eV, HSE06 missed the measured gap, mostly an edge of absorption, by 0.65 eV on average, and was usually too narrow."}}, "run_times": {"this_property": ["HSE06 single point with band energies (10 atoms, 50 k-points, bands at 8 k-points): 13 s on 16 vCPUs (AMD EPYC).", "r²SCAN+SOC single point with band energies (10 atoms, 4×4×4 k-mesh, with a search for the band edges over many further k-points): 6 s on 16 vCPUs (AMD EPYC).", "Together these used 5.1 vCPU-minutes.", "Of these, the runs added for a study of the band edges with spin–orbit coupling (methods run: r²SCAN+SOC) used 96 vCPU-seconds.", "A calculation may also rest on runs that weren't added for it."]}}